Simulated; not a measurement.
{"material": "amorphous SiO₂/largely crystalline HfO₂ with an oxide layer of B", "family": "dipole layers between amorphous silica and largely crystalline hafnia", "design": {"dopant": "B", "codopant": null, "share": 50}, "added_cations_1e14_per_cm2": {"B": 7.26}, "method": "Learned potentials made this structure. NEP89 quenched the two films, and PET-MAD relaxed them, and then, with every mass set to 25 u, melted the middle of the stack at 5000 K, held it at 3200 K for 4.5 ps, cooled it to 1400 K in 9 ps and then to 100 K, and relaxed it. r²SCAN at 500 eV (PAW, Γ point, dipole correction) then relaxed it for up to 12 steps, towards 0.12 eV/Å. Atoms tagged 0 stayed where the potentials put them, and those tagged 2 moved as one body. A threshold shift is the vacuum step of a blank, which is the same stack with a layer of HfO₂, less this stack's.", "check_against_measurements": "This method missed its check: for six elements, differences between mean shifts were 0.32 V off, where 0.25 was allowed and predicting no change gives 0.44. That supports a large change's direction, and not its size. The other quantities are unchecked. No measured shift was compared for B.", "limits": "There is no silicon channel, gate metal or fixed charge, and the layer was put at the interface by hand. The potentials have no explicit long-range electrostatics. PET-MAD's energies favour large dipoles more than r²SCAN's do, so it probably exaggerates differences between layers. The slab's free faces can set its gap.", "note": "This is one small glass. Its step scatters by about 0.8 V from glass to glass, so only the mean of many is a prediction. A state's shares are as the DFT code divides it among the atoms, and another division would give other shares.", "caution": "Some of these results are doubtful; see the notes after them.", "zero_of_the_shifts": "The blank only adds HfO₂ to HfO₂, which should shift nothing, yet its vacuum step lies 0.26 ± 0.05 V from that of the stack with no layer, for an unknown cause. So the zero of these shifts is unsure by about that much, and those from the blank were mostly more negative than the measured ones. This layer's mean shift is negative from the blank and positive from the stack with no layer, so the calculation doesn't show which way it moves a threshold.", "threshold_shift_of_all_cells_V": {"mean": -0.07, "standard_error": 0.08, "cells": 127, "mean_from_the_stack_with_no_layer": 0.189}, "r2SCAN": {"vacuum_step_hafnia_less_silica_eV": -2.358, "slab_gap_eV": 4.064, "highest_filled_state_shares": {"O": 0.94, "Si": 0.0, "Hf": 0.04, "B": 0.01}, "lowest_empty_state_shares": {"O": 0.42, "Si": 0.0, "Hf": 0.58, "B": 0.0}, "threshold_shift_V": 0.359, "largest_force_left_eV_per_angstrom": 0.073, "dopants": {"B": {"effective_coordination_number": 2.9, "oxygen_bond_angstrom": 1.366, "share_of_its_oxygens_on_Si": 0.05, "share_of_its_oxygens_on_Hf": 0.9}}, "Si_O_Si_bridges": 47, "oxygens_on_one_Si": 2, "O_O_bonds": 0}, "HSE06_on_that_structure": {"vacuum_step_hafnia_less_silica_eV": -2.517, "slab_gap_eV": 5.094}, "structure_from_the_learned_potentials": {"cell_angstrom": [10.5, 10.5, 29.0], "elements": "O O O O Si O O Si O O O Si O O Si O O Si O O O O O O O O O O Si O Si O Si O O Si O Si O O O O Si O Si O O Si O O Si Si Si O O Si O O O O O Si Si O Si Si O Si Si Si O O O O O O O O O O O Hf Hf O Hf Hf O O O O O O O O O O O O O Hf O Hf O Hf O O O Hf O O O O Hf O O O O O Hf O Hf O Hf Hf Hf Hf Hf Hf Hf Hf O O O Hf Hf O O Hf O O O Hf O Hf B O B B O B O O O B O O O B B O B O O O", "tags": "10111101010011110011001101001001100010001001010101010111000000010100100111211111222121211122212122222212121112221111221211211111212212222222111211111111111111111111", "positions_angstrom": [[1.205, 1.866, 10.157], [8.316, 8.392, 5.618], [6.927, 5.863, 14.101], [0.859, 0.16, 12.164], [1.225, 1.706, 11.794], [8.778, 4.616, 12.609], [6.318, 6.711, 5.44], [4.173, 2.319, 11.754], [1.421, 1.264, 5.694], [6.569, 0.503, 10.506], [6.534, 1.057, 6.119], [5.37, 5.598, 6.131], [4.606, 9.326, 10.476], [4.479, 5.081, 9.644], [9.029, 7.612, 10.963], [0.086, 2.728, 12.33], [9.181, 1.003, 5.76], [1.27, 0.757, 8.991], [7.392, 10.474, 13.03], [8.028, 2.205, 11.858], [0.269, 9.429, 5.894], [5.67, 9.144, 5.926], [8.164, 7.163, 12.237], [3.263, 7.402, 9.332], [2.613, 5.385, 7.735], [6.497, 5.235, 11.501], [7.86, 4.992, 8.296], [8.038, 2.604, 7.476], [4.912, 5.27, 11.189], [3.978, 0.631, 5.894], [2.709, 4.539, 6.35], [9.311, 6.301, 10.075], [3.704, 8.015, 10.785], [3.137, 3.019, 6.648], [5.168, 0.045, 8.192], [8.206, 8.943, 8.519], [1.224, 9.81, 9.727], [0.126, 0.5, 6.277], [1.202, 4.577, 5.758], [2.591, 0.856, 8.064], [2.706, 2.001, 12.37], [9.595, 8.329, 7.94], [6.825, 8.054, 6.201], [4.395, 6.777, 11.6], [2.78, 1.459, 6.563], [4.23, 1.533, 10.294], [8.992, 4.563, 5.956], [7.559, 5.707, 12.651], [10.44, 6.802, 5.966], [4.264, 3.939, 11.849], [10.389, 5.257, 6.439], [1.093, 9.318, 11.275], [3.793, 6.082, 8.575], [10.382, 8.295, 11.492], [9.368, 3.707, 10.162], [6.874, 1.094, 11.998], [3.939, 5.173, 5.463], [8.042, 10.459, 7.953], [7.034, 8.044, 7.83], [0.086, 0.824, 7.89], [4.993, 6.322, 7.532], [9.786, 8.22, 6.325], [7.77, 4.099, 6.946], [8.219, 8.742, 10.105], [9.235, 4.966, 9.165], [5.115, 0.225, 9.815], [6.305, 4.276, 6.288], [5.329, 0.082, 6.569], [9.182, 3.317, 11.736], [7.97, 1.132, 6.841], [10.423, 5.112, 8.073], [2.445, 8.522, 11.659], [4.27, 7.132, 19.914], [7.468, 5.751, 17.456], [5.752, 7.068, 23.506], [9.756, 6.952, 19.921], [9.979, 3.64, 19.96], [2.287, 5.955, 19.082], [7.081, 3.684, 19.71], [4.683, 0.172, 19.935], [8.515, 1.817, 21.744], [1.795, 8.814, 23.132], [4.381, 0.065, 22.033], [3.282, 8.208, 16.253], [9.629, 3.567, 22.033], [0.393, 5.37, 19.402], [5.793, 5.312, 21.55], [2.948, 9.085, 18.438], [8.839, 3.088, 15.547], [1.702, 9.906, 16.532], [8.194, 7.063, 23.558], [2.942, 0.065, 23.557], [3.266, 5.315, 21.745], [2.993, 2.967, 18.003], [0.502, 7.067, 23.504], [7.077, 10.08, 19.258], [5.752, 3.564, 23.508], [0.545, 8.813, 21.547], [2.943, 3.564, 23.56], [1.794, 5.314, 23.132], [8.194, 0.064, 23.557], [7.047, 8.814, 23.134], [10.045, 0.755, 17.067], [1.795, 1.812, 23.133], [5.469, 1.728, 12.555], [0.543, 5.315, 21.546], [1.462, 0.847, 18.971], [1.302, 9.504, 19.578], [0.158, 8.67, 18.256], [3.266, 1.816, 21.744], [8.517, 8.814, 21.743], [8.514, 5.316, 21.742], [8.224, 1.446, 16.348], [5.431, 8.351, 17.354], [5.247, 2.213, 17.893], [7.016, 7.416, 19.559], [8.194, 3.566, 23.56], [5.793, 1.807, 21.55], [2.011, 1.517, 16.954], [0.542, 1.806, 21.548], [8.582, 8.664, 19.123], [8.152, 1.806, 18.366], [7.046, 1.813, 23.134], [5.382, 8.913, 19.311], [6.395, 1.78, 19.57], [6.392, 5.451, 19.347], [10.114, 1.828, 19.051], [10.133, 9.317, 16.34], [4.38, 3.566, 22.037], [6.935, 7.099, 15.645], [2.943, 7.064, 23.558], [5.794, 8.812, 21.55], [0.541, 3.026, 17.685], [9.631, 0.066, 22.031], [7.046, 5.314, 23.135], [3.266, 8.815, 21.743], [0.502, 3.567, 23.502], [4.381, 7.067, 22.034], [5.753, 0.066, 23.506], [0.502, 0.065, 23.504], [0.585, 5.51, 14.98], [0.154, 3.756, 15.843], [4.595, 5.38, 18.469], [9.631, 7.065, 22.031], [2.676, 9.084, 17.072], [6.277, 1.126, 16.102], [4.137, 2.865, 18.621], [8.759, 5.72, 17.032], [8.955, 6.228, 15.74], [7.72, 9.84, 14.189], [9.747, 10.378, 19.925], [8.729, 10.383, 15.027], [4.558, 3.131, 19.877], [4.542, 7.738, 16.475], [7.119, 8.713, 14.575], [8.417, 8.524, 17.147], [9.884, 5.28, 17.627], [5.102, 1.398, 16.694], [10.286, 6.552, 15.192], [1.413, 2.409, 15.303], [3.647, 6.122, 19.117], [0.039, 7.858, 15.056], [5.014, 6.72, 15.746], [3.884, 0.984, 16.385]]}, "structure_after_r2SCAN": {"cell_angstrom": [10.5, 10.5, 29.0], "elements": "O O O O Si O O Si O O O Si O O Si O O Si O O O O O O O O O O Si O Si O Si O O Si O Si O O O O Si O Si O O Si O O Si Si Si O O Si O O O O O Si Si O Si Si O Si Si Si O O O O O O O O O O O Hf Hf O Hf Hf O O O O O O O O O O O O O Hf O Hf O Hf O O O Hf O O O O Hf O O O O O Hf O Hf O Hf Hf Hf Hf Hf Hf Hf Hf O O O Hf Hf O O Hf O O O Hf O Hf B O B B O B O O O B O O O B B O B O O O", "tags": "10111101010011110011001101001001100010001001010101010111000000010100100111211111222121211122212122222212121112221111221211211111212212222222111211111111111111111111", "positions_angstrom": [[1.183, 1.861, 10.16], [8.316, 8.392, 5.618], [6.766, 5.797, 13.978], [0.851, 0.146, 12.163], [1.2, 1.696, 11.793], [8.72, 4.574, 12.603], [6.318, 6.711, 5.44], [4.14, 2.327, 11.741], [1.421, 1.264, 5.694], [6.542, 0.542, 10.448], [6.534, 1.057, 6.119], [5.37, 5.598, 6.131], [4.593, 9.339, 10.482], [4.442, 5.058, 9.634], [9.014, 7.605, 10.959], [0.052, 2.712, 12.332], [9.181, 1.003, 5.76], [1.27, 0.757, 8.991], [7.236, 10.379, 12.932], [8.023, 2.146, 11.867], [0.269, 9.429, 5.894], [5.67, 9.144, 5.926], [8.14, 7.128, 12.223], [3.274, 7.409, 9.324], [2.613, 5.385, 7.735], [6.492, 5.201, 11.39], [7.86, 4.992, 8.296], [8.038, 2.604, 7.476], [4.891, 5.262, 11.166], [3.978, 0.631, 5.894], [2.709, 4.539, 6.35], [9.313, 6.297, 10.076], [3.704, 8.017, 10.779], [3.137, 3.019, 6.648], [5.168, 0.045, 8.192], [8.206, 8.943, 8.519], [1.218, 9.808, 9.723], [0.126, 0.5, 6.277], [1.202, 4.577, 5.758], [2.591, 0.856, 8.064], [2.677, 2.009, 12.366], [9.595, 8.329, 7.94], [6.825, 8.054, 6.201], [4.406, 6.776, 11.585], [2.78, 1.459, 6.563], [4.186, 1.532, 10.29], [8.992, 4.563, 5.956], [7.504, 5.67, 12.578], [10.44, 6.802, 5.966], [4.239, 3.945, 11.848], [10.389, 5.257, 6.439], [1.082, 9.306, 11.265], [3.793, 6.082, 8.575], [10.362, 8.294, 11.492], [9.343, 3.698, 10.16], [6.822, 1.082, 11.952], [3.939, 5.173, 5.463], [8.042, 10.459, 7.953], [7.034, 8.044, 7.83], [0.086, 0.824, 7.89], [4.993, 6.322, 7.532], [9.786, 8.22, 6.325], [7.77, 4.099, 6.946], [8.207, 8.739, 10.107], [9.235, 4.966, 9.165], [5.082, 0.234, 9.8], [6.305, 4.276, 6.288], [5.329, 0.082, 6.569], [9.149, 3.286, 11.721], [7.97, 1.132, 6.841], [10.423, 5.112, 8.073], [2.43, 8.503, 11.642], [3.998, 6.889, 19.766], [7.19, 5.538, 17.333], [5.455, 6.835, 23.359], [9.463, 6.72, 19.778], [9.688, 3.411, 19.83], [1.995, 5.748, 18.956], [6.784, 3.472, 19.564], [4.384, -0.06, 19.792], [8.218, 1.584, 21.597], [1.498, 8.58, 22.985], [4.084, -0.168, 21.886], [2.989, 7.912, 16.134], [9.331, 3.334, 21.886], [0.103, 5.132, 19.264], [5.496, 5.078, 21.403], [2.657, 8.823, 18.302], [8.623, 2.904, 15.441], [1.438, 9.66, 16.398], [7.897, 6.83, 23.411], [2.645, -0.169, 23.41], [2.969, 5.082, 21.598], [2.72, 2.724, 17.866], [0.204, 6.833, 23.357], [6.785, 9.854, 19.115], [5.455, 3.331, 23.361], [0.247, 8.58, 21.4], [2.645, 3.331, 23.413], [1.497, 5.081, 22.985], [7.896, -0.169, 23.41], [6.75, 8.58, 22.987], [9.773, 0.532, 16.977], [1.498, 1.579, 22.986], [5.444, 1.743, 12.534], [0.246, 5.082, 21.399], [1.189, 0.59, 18.835], [1.009, 9.252, 19.432], [-0.132, 8.427, 18.107], [2.968, 1.583, 21.597], [8.22, 8.581, 21.596], [8.217, 5.082, 21.595], [7.978, 1.275, 16.226], [5.15, 8.155, 17.196], [4.98, 1.995, 17.765], [6.724, 7.196, 19.416], [7.896, 3.333, 23.413], [5.496, 1.573, 21.403], [1.761, 1.277, 16.821], [0.245, 1.572, 21.401], [8.292, 8.435, 18.973], [7.883, 1.594, 18.248], [6.748, 1.58, 22.987], [5.088, 8.69, 19.156], [6.133, 1.561, 19.429], [6.085, 5.232, 19.192], [9.853, 1.596, 18.92], [9.871, 9.119, 16.192], [4.083, 3.332, 21.89], [6.706, 7.0, 15.54], [2.645, 6.831, 23.411], [5.496, 8.579, 21.403], [0.284, 2.8, 17.583], [9.334, -0.168, 21.884], [6.748, 5.081, 22.988], [2.968, 8.581, 21.596], [0.205, 3.333, 23.355], [4.083, 6.833, 21.886], [5.456, -0.168, 23.359], [0.204, -0.168, 23.357], [0.397, 5.353, 14.984], [-0.068, 3.567, 15.75], [4.288, 5.15, 18.298], [9.334, 6.832, 21.884], [2.393, 8.813, 16.937], [6.036, 0.947, 15.97], [3.868, 2.638, 18.481], [8.477, 5.486, 16.906], [8.711, 6.033, 15.644], [7.478, 9.708, 14.08], [9.465, 10.134, 19.785], [8.499, 10.204, 14.934], [4.268, 2.924, 19.74], [4.276, 7.499, 16.318], [6.808, 8.616, 14.458], [8.125, 8.31, 16.992], [9.585, 5.023, 17.521], [4.851, 1.18, 16.559], [10.04, 6.362, 15.112], [1.157, 2.189, 15.195], [3.355, 5.89, 18.961], [-0.266, 7.67, 14.901], [4.797, 6.513, 15.585], [3.638, 0.736, 16.26]]}, "notes_on_the_results": {"known_limit": "The melt's height was fixed by an assumed volume for each oxide, mostly near its crystal's, so the added thickness largely repeats that input, and says little about which volumes suit a glass. Also, the blank's own HfO₂ opens about two Si–O–Si bridges a cell, and leaves about four more oxygens on one Si, so a gain in bridges against the blank needn't mean that a layer makes any. "}, "run_times": ["melt and quench of 2 cells with the learned potential PET-MAD, 64 runs (164 atoms): 2,351 to 4,803 s each on 4 vCPUs (AMD EPYC, Intel Xeon).", "r²SCAN relaxation, 128 runs (164 atoms): 96 to 655 s each on 16 vCPUs (AMD EPYC, Intel Xeon).", "HSE06 single point, 4 runs (164 atoms): 414 to 902 s each on 16 vCPUs (AMD EPYC, Intel Xeon)."]}